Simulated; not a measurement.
{"formula": "ZnCo2O4", "space_group": "Fd-3m", "property": "an insulator's quasiparticle gap, as photoemission measures it", "method": {"name": "G₀W₀, starting from the crystal as relaxed in r²SCAN+U (U = 2.3 eV on Co)", "program": "dft", "settings": {"start": "HSE06"}, "as_run": ["G₀W₀ from HSE06, by the DFT code, on the structure that r²SCAN+U relaxed in the DFT code, with the screening's full dependence on frequency and without spin–orbit coupling or phonons. G₀W₀'s gap includes the effect of the self-energy's off-diagonal terms."], "by_quantity": ["band gap, least direct gap: G₀W₀ from HSE06"], "in_general": "One step of many-body perturbation theory corrects a starting functional's band edges for screened exchange and correlation. Excitons, phonons and spin–orbit coupling, which usually lower absorption edges, are left out. Started from r²SCAN it averaged 0.1 eV above 24 simple solids' measured gaps, and started from HSE06 0.3, scattering by 0.2. Those tests extrapolated the basis, where this calculation takes the DFT code's correction for it, and their errors needn't hold where compact d or f levels form a band edge. None of these tests had the self-energy's off-diagonal terms. The DFT code calculates the quasiparticle levels. Our own scripts extrapolate them in k-points, apply the DFT code's correction for the incomplete basis and the effect of its off-diagonal terms, interpolate the corrections onto the crystal's denser bands, and for heavy atoms may estimate spin–orbit coupling from its effect in r²SCAN."}, "caution": "Some of these results are doubtful; see the notes after them.", "values": {"band_gap_by_G₀W₀_from_HSE06_in_eV": 4.02, "least_direct_gap_by_G₀W₀_from_HSE06_in_eV": 4.07, "excess_of_the_least_direct_gap_over_the_band_gap_by_G₀W₀_from_HSE06_in_eV": 0.05}, "structure": {"origin_choice": 2, "cell": {"a": 8.068}, "sites": [["Zn", "8a", 0.125, 0.125, 0.125], ["Co", "16d", 0.5, 0.5, 0.5], ["O", "32e", 0.2638, 0.2638, 0.2638]], "relaxed_in": "r²SCAN+U (U = 2.3 eV on Co)", "starting_structure": "a calculated one from the Materials Project"}, "notes_on_the_results": {"notes": ["G₀W₀ from HSE06, by the DFT code, on the structure that r²SCAN+U relaxed in the DFT code, with the screening's full dependence on frequency and without spin–orbit coupling or phonons. G₀W₀'s gap includes the effect of the self-energy's off-diagonal terms.", "Band gap by G₀W₀: 4.02 eV, indirect, from a point near k = (0.72, 0.72, 0) to X. The least direct gap is 4.07 eV, at X. Here k is in the reciprocal axes of the conventional cell.", "In HSE06, G₀W₀'s two edge states lie 3.95 eV apart. With bare exact exchange in place of HSE06's exchange and correlation they would lie 16.5 eV apart, so screening and the bands' mixing together take back 12.5 eV. The quasiparticles' weights Z are 0.75 at the top and 0.76 at the bottom.", "Convergence: 64 k-points, with the screening and the empty bands cut off at 100 eV, give an unconverged 4.16 eV between the two states that form the edges once the basis is corrected, but before the bands mix. Extrapolating the mesh, from 16 and 64 points, changes that by −0.01 eV. The DFT code's own correction for the incomplete basis, taken from two further runs on that finer mesh, one without it and one with it and with the program's own choice of bands and screening cutoff, changes it by −0.13 eV. The self-energy's off-diagonal terms, which let the bands mix, are from one more run on that mesh, and change the gap by 0.00 eV. An edge lies between the mesh's points, where the correction is interpolated. The numerical error is about ±0.25 eV, mostly from the basis. That error's share from the basis isn't measured for this crystal, but is taken as 40% of the correction, and at least 0.25 eV. That of the mixing isn't estimated, and is left out.", "Where HSE06 mixes Zn's filled 3d levels into the valence top, the off-diagonal terms can undo part of that and raise the top, though no second code has checked by how much. The weights Z, the gaps between the same states and any remark on the bands' order are for the states before they mix. The compact d levels of Co and Zn converge very slowly with the basis in GW, so where they form a band edge, the gap rests on the DFT code's correction for that basis, and may be off by a few tenths of an eV. But its accuracy isn't established for Co and Zn, where the error may be larger. If the gap lies between d levels of Co, it is among the least sure in GW, and two starts can differ by over 0.5 eV. Spin–orbit coupling changes r²SCAN's gap by under 0.02 eV.", "The self-energy's off-diagonal terms, which G₀W₀ usually leaves out, are included here. They change its band gap by 0.00 eV, and that figure may be off by an amount that isn't measured for this crystal."], "on_the_method": {"caveats": ["Where HSE06 mixes Zn's filled 3d levels into the valence top, the off-diagonal terms can undo part of that and raise the top, though no second code has checked by how much. The weights Z, the gaps between the same states and any remark on the bands' order are for the states before they mix. The compact d levels of Co and Zn converge very slowly with the basis in GW, so where they form a band edge, the gap rests on the DFT code's correction for that basis, and may be off by a few tenths of an eV. But its accuracy isn't established for Co and Zn, where the error may be larger.", "The self-energy's off-diagonal terms, which G₀W₀ usually leaves out, are included here. They change its band gap by 0.00 eV, and that figure may be off by an amount that isn't measured for this crystal.", "An edge lies between the mesh's points, where the correction is interpolated. The numerical error is about ±0.25 eV, mostly from the basis. That error's share from the basis isn't measured for this crystal, but is taken as 40% of the correction, and at least 0.25 eV. That of the mixing isn't estimated, and is left out."], "uncertainty_of_the_calculation": {"band gap": "0.25 eV"}}}, "run_times": {"this_calculation": ["G₀W₀@HSE06 quasiparticle energies with their ground state, 2 runs (14 atoms, 368 bands, 100 eV screening cutoff): 47 s (16 k-points) and 82 s (4×4×4 k-mesh) on 4 vCPUs (AMD EPYC).", "G₀W₀@HSE06 quasiparticle energies without the basis correction, with their ground state (14 atoms, 4×4×4 k-mesh, 368 bands, 100 eV screening cutoff): 2.7 min on 4 vCPUs (Intel Xeon).", "G₀W₀@HSE06 quasiparticle energies with the basis correction, with their ground state (14 atoms, 4×4×4 k-mesh, 285 bands, 100 eV screening cutoff): 2.2 min on 4 vCPUs (Intel Xeon).", "G₀W₀@HSE06 quasiparticle energies with the basis correction and off-diagonal terms, with their ground state (14 atoms, 4×4×4 k-mesh, 285 bands, 100 eV screening cutoff): 76 s on 4 vCPUs (Intel Xeon).", "r²SCAN+U single point with band energies (14 atoms, 7×7×7 k-mesh, bands at 3 k-points): 4 s on 4 vCPUs (AMD EPYC).", "r²SCAN single point, 2 runs (14 atoms): 5 s (7×7×7 k-mesh) and 6 s (4×4×4 k-mesh) on 4 vCPUs.", "r²SCAN single point with band energies, 4 runs (14 atoms, 4×4×4 k-mesh): from 3 s (bands at 7 k-points) to 5 s (bands at 34 k-points) on 4 vCPUs (AMD EPYC), summing to 15 s.", "r²SCAN+SOC single point with band energies (14 atoms, 4×4×4 k-mesh, with a search for the band edges over many further k-points): 6 s on 16 vCPUs (AMD EPYC).", "Together these used 37 vCPU-minutes."]}}